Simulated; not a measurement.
{"formula": "HgH2SCl2", "space_group": "Cmc2_1", "property": "effective masses", "method": {"name": "r²SCAN+rVV10 without spin–orbit coupling or phonons, as the bare bands' conductivity masses, averaged over each edge's carriers at 300 K", "program": "The DFT code and BoltzTraP2 26.3.1", "known_error": "We have no test on bands as narrow as its holes', whose masses depend strongly on the functional, and whose real carriers often hop as small polarons, while in our tests the electrons' masses of 12 semiconductors were 8% off HSE06's."}, "notes": ["A carrier's mass is the harmonic mean over directions.", "The distance to the next band is the least at one k-point, among the states within 0.1 eV of the edge.", "Coordinates of k are in the reciprocal axes of the conventional cell.", "The remaining notes are on the crystal's structure and ground state.", "The gap in r²SCAN+rVV10 is typically 20 to 30% too narrow, by our tests."], "values": {"electron_mass_mₑ": 0.54, "electron_masses_by_direction_mₑ": {"along c": 0.46, "along b": 0.5, "along a": 0.71}, "electron_density_of_states_mass_mₑ": 0.52, "effective_density_of_conduction_states_at_300_K_per_cm3": 9.5e+18, "conduction_bottom_at": "Γ", "distance_to_the_next_conduction_band_eV": 0.81, "hole_mass_mₑ": 3.5, "hole_masses_by_direction_mₑ": {"along a": 2.4, "along c": 3.6, "along b": 6.6}, "hole_density_of_states_mass_mₑ": 3.5, "effective_density_of_valence_states_at_300_K_per_cm3": 1.7e+20, "valence_top_at": "zone-boundary point k = (1, 0, 0)", "distance_to_the_next_valence_band_eV": 0.04}, "structure": {"cell": {"a": 10.052, "b": 7.143, "c": 6.286}, "sites": [["Hg", "4a", 0, 0.1508, 0], ["H", "8b", 0.098, 0.298, 0.4187], ["S", "4a", 0, 0.3801, 0.3014], ["Cl", "8b", 0.171, 0.1133, 0.7004]], "relaxed_in": "r²SCAN+rVV10", "starting_structure": "a calculated one from the Alexandria database"}, "ground_state": {"method": "r²SCAN+rVV10", "program": "dft", "energy_above_hull_meV_per_atom": 28, "magnetic_order": "none"}, "run_times": {"this_property": ["r²SCAN+rVV10 single point with band energies, 5 runs (12 atoms, 48 k-points): from 7 s (bands at 48 k-points) to 35 s (bands at 320 k-points) on 16 vCPUs (Intel Xeon), summing to 1.8 min.", "r²SCAN+rVV10 single point with band energies (12 atoms, 48 k-points, bands at 21 k-points): 15 s on 4 vCPUs (Intel Xeon).", "BoltzTraP2, band interpolation and Boltzmann transport (12 atoms, 6 bands, 445 irreducible k-points): 14 s on 4 vCPUs (Intel Xeon).", "Together these used 31 vCPU-minutes."]}}